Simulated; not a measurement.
{"material": "amorphous Ti₃₀Ga₂₉Ge₂₁Si₂₀ oxide", "family": "optical oxide films and glasses", "design": {"base": "Ti", "second": "Ge", "second_percent": 21, "third": "Ga", "third_percent": 29, "fourth": "Si", "fourth_percent": 20}, "nominal_atomic_percent": {"Ga": 10.16, "Ge": 7.36, "O": 64.97, "Si": 7.01, "Ti": 10.51}, "method": "One cell of this glass, which learned potentials quenched from the melt and DFT then relaxed. One cell's values scatter about the glass's. Springs kept the hot anions from pairing. So fast a quench leaves more disorder than a real glass has, and the composition may really crystallise or unmix. VASP then calculated the cells in r²SCAN+rVV10 at one k-point, without spin. A cell counts as relaxed if no force is over 0.15 eV/Å. A learned potential proposes how the ions follow a strain or a field, and directions in which it slides are pinned. That can leave one cell's modulus a fifth too high. The moduli are Voigt's averages, an upper bound. Neighbours are counted within 1.32 times the cation's usual distance to its three nearest anions, and their means are over the cations. The mean bond length averages each kind of bond's median. The formation energy is from the elements' crystals and molecules, whose runs had their own cutoff and k-meshes, with no correction. The electrons' responses are plain r²SCAN's. The spectrum is of independent electrons on a finer mesh, with the empty bands raised by HSE06's shift. Tauc's line is fitted where α is 30,000 to 200,000 per cm, and no gap is given where it ends well below the cells' lowest transitions. The index is at 633 nm, from ε∞ in a finite field, with that spectrum's dispersion.", "check_against_measurements": {"summary": "Against measurements on dense films and bulk glasses of oxides and oxynitrides, this method's mean error, and its root-mean-square error in a change, were: density 1% low and 5% (45 cases); Young's modulus 18% low and 21% (29 cases); index 1% high and 3% (34 cases); dielectric constant κ 3% low and 37% (76 cases); Tauc gap 13% low and 23% (31 cases, and 1 with no value). Over amorphous materials of all sorts, they were 1% high and 2% for 50 bond lengths, and 1% high and 13% for 53 coordination numbers. No formation energy or thermal conductivity was compared.", "properties": {"density": {"bar": "met", "least_change_taken_as_resolved": "12%"}, "Young's modulus": {"bar": "missed, with an error in a change of 21% (23% among films), against a bar of 11% and 64% for predicting no change", "least_change_taken_as_resolved": "26%"}, "refractive index": {"bar": "missed, with an error in a change of 4.1% among films, against a bar of 3.5% and 19% for predicting no change", "least_change_taken_as_resolved": "7%"}, "dielectric constant κ": {"bar": "missed, with an error in a change of 37% (45% among films), against a bar of 15% and 90% for predicting no change", "least_change_taken_as_resolved": "57%"}, "Tauc gap": {"bar": "missed, with an error in a change of 23%, against a bar of 9% and 39% for predicting no change", "least_change_taken_as_resolved": "26%"}, "mean bond length": {"bar": "missed, with an error in a change of 2.7% among films, against a bar of 2% and 22% for predicting no change", "least_change_taken_as_resolved": "4%"}, "mean coordination number": {"bar": "missed, with an error in a change of 13% (15% among films), against a bar of 10% and 69% for predicting no change", "least_change_taken_as_resolved": "17%"}}}, "atoms_in_the_cell": {"Ga": 10, "Ge": 8, "O": 65, "Si": 7, "Ti": 10}, "density_g_per_cm3": 3.829, "youngs_modulus_gpa": 79.03, "mean_coordination": 4.686, "mean_bond_length_angstrom": 1.839, "formation_energy_ev_per_atom": -2.488, "bulk_modulus_gpa": 50.9, "shear_modulus_gpa": 31.836, "failures": [], "structure_from_the_learned_potential": {"cubic_cell_side_angstrom": 11.076, "positions_angstrom": {"Ga": [[9.276, 0.077, 6.184], [8.765, 3.696, 8.586], [4.804, 1.675, 3.789], [6.505, 4.779, 10.231], [9.53, 7.989, 0.539], [10.945, 5.898, 7.793], [1.984, 8.667, 3.421], [8.148, 4.657, 5.958], [6.568, 1.861, 6.68], [4.767, 4.223, 5.712]], "Ge": [[2.4, 5.262, 3.575], [6.172, 0.425, 1.459], [8.123, 6.868, 8.069], [6.893, 9.993, 8.074], [9.967, 9.651, 3.306], [2.678, 0.913, 7.462], [10.859, 1.382, 8.573], [10.082, 9.47, 8.722]], "O": [[1.519, 5.936, 7.03], [8.666, 10.065, 7.696], [6.696, 4.758, 0.925], [4.586, 10.73, 1.144], [2.724, 10.312, 7.907], [9.75, 2.517, 3.069], [7.012, 10.318, 2.501], [9.185, 8.801, 10.051], [5.355, 8.297, 1.621], [10.082, 2.707, 9.334], [3.234, 4.424, 2.317], [10.329, 1.309, 6.894], [4.892, 4.095, 9.615], [3.767, 8.702, 10.594], [2.644, 8.738, 1.608], [1.531, 1.69, 8.544], [2.991, 1.772, 3.366], [2.46, 6.976, 4.067], [7.826, 7.173, 0.74], [2.598, 10.255, 3.986], [6.831, 8.494, 4.21], [9.008, 8.622, 2.238], [10.607, 10.991, 9.5], [5.208, 1.681, 10.309], [0.768, 4.657, 3.416], [9.031, 10.037, 4.743], [1.119, 4.212, 0.584], [10.065, 11.048, 2.261], [0.804, 1.821, 1.719], [0.525, 0.879, 4.117], [2.457, 4.172, 9.296], [9.167, 4.829, 4.51], [1.321, 8.483, 9.136], [0.107, 9.615, 7.286], [4.072, 1.803, 7.981], [4.254, 5.1, 7.262], [4.804, 7.022, 5.45], [5.622, 9.9, 9.26], [7.636, 0.847, 5.585], [7.633, 6.483, 6.4], [9.623, 4.745, 7.24], [6.926, 0.896, 8.358], [7.902, 5.452, 9.127], [6.353, 4.827, 5.001], [7.41, 3.036, 9.827], [9.786, 7.428, 7.931], [5.233, 11.064, 4.342], [7.495, 3.373, 7.122], [0.27, 7.741, 0.569], [7.004, 6.455, 2.978], [6.256, 9.864, 6.468], [6.921, 8.081, 8.449], [5.18, 2.436, 5.515], [2.976, 2.272, 0.189], [9.186, 5.234, 1.81], [2.465, 1.154, 5.79], [5.865, 1.889, 2.332], [2.406, 6.271, 10.479], [3.794, 7.377, 8.128], [7.28, 0.601, 0.066], [0.209, 8.634, 3.646], [2.187, 8.331, 6.351], [3.129, 4.801, 5.105], [0.055, 5.456, 9.548], [5.333, 6.426, 9.9]], "Si": [[6.751, 1.548, 9.917], [4.144, 9.19, 1.051], [1.366, 4.942, 10.276], [7.674, 5.779, 1.635], [2.136, 0.674, 4.285], [1.638, 9.143, 7.635], [10.788, 1.325, 2.765]], "Ti": [[3.835, 5.535, 8.952], [2.96, 6.666, 6.226], [3.781, 2.594, 9.663], [5.013, 8.112, 9.243], [7.041, 8.388, 2.35], [10.069, 4.318, 3.134], [1.823, 7.975, 10.852], [6.748, 10.358, 4.754], [2.171, 3.006, 1.551], [6.4, 6.723, 4.908]]}}, "structure_relaxed_by_dft": {"cubic_cell_side_angstrom": 10.909, "positions_angstrom": {"Ga": [[9.33, 10.824, 6.099], [8.801, 3.637, 8.475], [4.696, 1.629, 3.762], [6.377, 4.723, 9.994], [9.23, 7.462, 0.491], [0.115, 5.747, 7.719], [1.916, 8.608, 3.394], [8.332, 4.613, 5.819], [6.67, 1.818, 6.533], [4.808, 4.128, 5.667]], "Ge": [[2.478, 5.262, 3.486], [6.074, 0.507, 1.4], [8.185, 6.892, 8.071], [6.828, 9.818, 7.988], [9.73, 9.409, 3.155], [2.598, 0.871, 7.407], [10.62, 1.174, 8.666], [10.058, 9.046, 8.518]], "O": [[1.918, 5.724, 7.384], [8.575, 9.72, 7.555], [6.619, 4.553, 0.882], [4.463, 10.683, 1.112], [2.814, 10.05, 7.518], [9.63, 2.722, 2.621], [6.87, 10.189, 2.44], [8.963, 8.058, 9.625], [5.06, 8.206, 1.686], [9.957, 2.573, 9.432], [3.276, 4.358, 2.264], [10.01, 1.306, 7.018], [4.71, 4.036, 9.491], [3.621, 8.668, 10.376], [2.448, 8.788, 1.545], [1.496, 1.344, 8.691], [2.851, 1.851, 3.418], [2.649, 6.97, 3.904], [7.303, 7.134, 0.636], [2.291, 10.217, 4.119], [6.731, 8.374, 4.165], [8.756, 8.431, 2.059], [10.3, 10.538, 9.494], [5.174, 1.64, 10.203], [0.811, 4.713, 3.459], [8.925, 9.709, 4.682], [0.951, 4.165, 0.814], [9.742, 0.007, 2.256], [0.86, 1.591, 1.663], [0.286, 1.106, 4.114], [2.297, 4.017, 9.354], [9.06, 4.856, 4.18], [1.107, 8.41, 8.849], [0.132, 9.687, 7.006], [3.973, 1.789, 7.903], [4.375, 5.032, 7.202], [4.858, 7.007, 5.531], [5.729, 9.72, 9.348], [7.665, 0.777, 5.413], [7.753, 6.384, 6.317], [9.792, 4.54, 7.072], [6.908, 0.864, 8.226], [7.909, 5.392, 8.992], [6.344, 4.765, 4.909], [7.295, 3.04, 9.58], [9.894, 7.301, 7.536], [5.061, 10.822, 4.236], [7.57, 3.348, 6.947], [0.159, 7.708, 0.465], [6.855, 6.352, 2.949], [6.046, 9.856, 6.435], [6.718, 7.884, 8.135], [5.165, 2.344, 5.475], [2.991, 2.183, 0.346], [9.079, 5.604, 1.505], [2.162, 1.373, 5.831], [5.765, 1.944, 2.326], [2.245, 6.217, 10.403], [3.713, 7.366, 7.968], [7.285, 0.658, 0.094], [0.147, 8.355, 3.405], [1.946, 8.007, 6.122], [3.175, 4.818, 5.061], [10.833, 5.347, 9.517], [5.172, 6.316, 9.76]], "Si": [[6.708, 1.541, 9.754], [3.97, 9.165, 1.003], [1.226, 4.843, 10.302], [7.406, 5.742, 1.548], [1.887, 0.833, 4.336], [1.594, 9.008, 7.331], [10.517, 1.367, 2.629]], "Ti": [[3.587, 5.446, 8.746], [3.128, 6.589, 6.121], [3.695, 2.518, 9.601], [4.964, 7.988, 9.118], [6.793, 8.305, 2.276], [10.033, 4.487, 2.792], [1.712, 7.953, 10.667], [6.616, 10.2, 4.719], [2.157, 2.885, 1.66], [6.464, 6.617, 4.922]]}}, "run_times": ["melt and quench on the learned potential PET-MAD-S 1.6 (with VASP's single points, to correct its pressure), 6 runs (97 to 100 atoms): 3,817 to 7,895 s each on 4 vCPUs (AMD EPYC, Intel Xeon).", "r²SCAN+rVV10 relaxation in VASP, 6 runs (97 to 100 atoms): 999 to 3,384 s each on 16 vCPUs (AMD EPYC, Intel Xeon).", "r²SCAN response to a field in VASP, 4 runs (97 to 100 atoms): 1,052 to 2,341 s each on 16 vCPUs (AMD EPYC, Intel Xeon).", "r²SCAN+rVV10 force constants in VASP, 4 runs (97 to 100 atoms): 1,292 to 1,660 s each on 16 vCPUs (AMD EPYC, Intel Xeon).", "r²SCAN+rVV10 elastic constants in VASP, 6 runs (97 to 100 atoms): 1,808 to 5,322 s each on 16 vCPUs (AMD EPYC, Intel Xeon).", "HSE06 levels in VASP, 4 runs (97 to 100 atoms): 279 to 521 s each on 16 vCPUs (AMD EPYC).", "r²SCAN optical spectrum in VASP, 4 runs (97 to 100 atoms): 505 to 1,067 s each on 16 vCPUs (AMD EPYC, Intel Xeon).", "r²SCAN response to a field in VASP (again, by damped steps, as the Born charges had missed their sum rule), 2 runs (100 atoms): 3,302 to 3,334 s each on 16 vCPUs (AMD EPYC)."]}